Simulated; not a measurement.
{"formula": "TaNb2Ru", "space_group": "P4/mmm", "property": "Mössbauer parameters", "of": {"nucleus": "99Ru"}, "method": {"name": "r²SCAN", "program": "dft", "known_error": "In our tests its isomer shifts missed 11 measured ones by 0.06 mm/s on average, of a range of 1.9."}, "notes": ["The parameters are for atoms at rest. Velocities are for the γ ray of 89.4 keV. The coupling is eQVzz, for the excited level's tabulated quadrupole moment Q of +231 mb (Stone, IAEA, INDC(NDS)-0833, 2021).", "The isomer shift is against Ru metal, from the density at the nucleus by a straight line that is fitted to the measured shifts of 11 sites. Four of those are complex ions, which we calculated in salts of our own choice. We haven't compared this nucleus's calculated couplings with measured ones.", "Spin–orbit coupling is left out, which can move the gradients at and beside Ta. In our tests it moved some heavy elements' by next to nothing, and Bi's in Bi₂Se₃ by over half."], "caution": "The crystal's structure or ground state is in some doubt; see the notes after the results.", "values": {"sites": {"Ru": {"isomer_shift_mm_per_s": 0.05, "quadrupole_coupling_mm_per_s": 0.64, "Vzz_1e21_V_per_m2": 8.23, "asymmetry": 0, "Vzz_axis": "along c"}}}, "structure": {"cell": {"a": 4.561, "c": 3.218}, "sites": [["Ta", "1a", 0, 0, 0], ["Nb", "2e", 0, 0.5, 0.5], ["Ru", "1c", 0.5, 0.5, 0]], "relaxed_in": "r²SCAN", "starting_structure": "a calculated one from the Alexandria database"}, "ground_state": {"method": "r²SCAN", "program": "dft", "energy_above_hull_meV_per_atom": 58, "magnetic_order": "none"}, "notes_on_the_results": {"notes": ["By Löwdin's projections, Ru's d orbitals hold 7.24 electrons, and dxy + dx²−y² − (dxz + dyz)/2 − dz² is +0.04, with z along the axis of Vzz. These counts move charge from anions to cations, so they compare only between sites with like neighbours, and to about 0.03 electron. A positive imbalance makes Vzz more positive, but uneven p orbitals, which aren't counted, often outweigh it.", "The remaining notes are on the crystal's structure and ground state.", "Another structure of this formula, one from OQMD in space group F-43m, lies 40 meV per atom below the crystal."]}, "run_times": {"this_property": ["r²SCAN single point with electric field gradients (4 atoms, 14,904 k-points): 9 s on 16 vCPUs (AMD EPYC).", "r²SCAN single point with electric field gradients (4 atoms, 5,746 k-points): 38 s on 4 vCPUs (Intel Xeon).", "r²SCAN single point (4 atoms, 3,146 k-points): 31 s on 4 vCPUs (Intel Xeon).", "Together these used 7.0 vCPU-minutes."]}}